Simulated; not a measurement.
{"formula": "CuSbSe", "space_group": "Pmn2_1", "property": "relaxed structure and formation energy", "method": {"name": "r²SCAN", "program": "dft", "known_error": "On compounds other than oxides and halides in our tests, it missed measured formation enthalpies by 0.06 eV per atom and volumes by 1.6% on average. Its competing phases and elements may have used any of our builds. Put on one zero, their energies agreed within 0.13 meV per atom in nine of ten, but about one magnetic run in fifty ended in another state."}, "notes": ["A learned potential took the relaxation's first steps, and DFT finished it. No distortion of lower symmetry was looked for, except any that an order of spins or orbitals brings, so the crystal may be unstable against one.", "The values with spin–orbit coupling rest on a further run, with no atom moved. All the others leave it out.", "The hull is built from a list of measured and predicted phases of these elements, in the same method. Most of those were relaxed by a learned potential and then loosely by DFT, which in a few left the potential's cell as it was.", "In our tests the cohesive energies of 22 transition metals missed by 0.4 eV per atom on average, and a compound carries its elements' errors in proportion.", "The states at the Fermi level are averaged over about 0.1 eV.", "The formation energy is relative to fcc Cu, rhombohedral Sb and trigonal Se."], "structure": {"cell": {"a": 3.826, "b": 5.266, "c": 6.365}, "sites": [["Cu", "2a", 0, 0.2225, 0], ["Sb", "2a", 0, 0.4557, 0.3744], ["Se", "2a", 0, 0.0565, 0.6242]], "relaxed_in": "r²SCAN", "before_relaxation": {"source": "a calculated one from the Alexandria database", "space_group": "Pmn2_1", "cell": {"a": 3.868, "b": 5.247, "c": 6.43}, "sites": [["Cu", "2a", 0, 0.2182, 0], ["Sb", "2a", 0, 0.462, 0.3728], ["Se", "2a", 0, 0.0534, 0.6242]]}}, "values": {"formation_energy_eV_per_atom": -0.105, "energy_above_hull_meV_per_atom": 62, "cohesive_energy_eV_per_atom": 3.09, "band_gap_eV": 0.0, "states_at_fermi_level_per_eV_per_atom": 0.34, "unenhanced_sommerfeld_coefficient_mJ_per_K2_per_mol_of_atoms": 0.8, "density_g_per_cm3": 6.84, "volume_Å3_per_atom": 21.37, "magnetic_order": "none", "formation_energy_with_spin_orbit_eV_per_atom": -0.105, "band_gap_with_spin_orbit_eV": 0.0, "states_at_fermi_level_with_spin_orbit_per_eV_per_atom": 0.36, "dimensions_of_bonding": 3, "is_polar": true, "nearest_neighbours_Å": {"Cu–Se": 2.54, "Sb–Se": 2.64}, "neighbours": {"Cu": "3 Se (2 at 2.54 and 1 at 2.55 Å) and 3 Sb at 2.68 Å", "Sb": "1 Se at 2.64 Å and 3 Cu at 2.68 Å [3 more Se at 3.54 to 3.58 Å]", "Se": "3 Cu (2 at 2.54 and 1 at 2.55 Å) and 1 Sb at 2.64 Å [SeCu₃Sb tetrahedron, angles 98 to 119°]"}, "shortest_distances_of_other_pairs_Å": {"Sb–Sb": 3.74, "Cu–Cu": 3.83}, "lowest_mixture_of_other_formulas": [{"formula": "CuSbSe2", "space_group": "Pnma", "share_of_atoms": 0.667, "formation_energy_eV_per_atom": -0.251, "structure_is_from": "the Materials Project"}, {"formula": "Cu", "share_of_atoms": 0.167}, {"formula": "Sb", "share_of_atoms": 0.167}], "energy_above_that_mixture_meV_per_atom": 62}, "notes_on_the_results": {"notes": ["Through its 3 Se, Cu shares corners with 6 Cu (Cu–Se–Cu 98 to 119°). That count leaves out Sb.", "Another structure of this formula, one built by analogy with a form of CuAsSe, in space group Pnma, lies 62 meV per atom below the crystal. That structure has a formation energy of −0.167 eV per atom and 24.8 Å³ per atom, and is listed with 12 atoms in its primitive cell. On its own mesh of k-points, that structure's gap is zero in r²SCAN.", "No lower state came from starting with parallel spins."]}, "run_times": {"relaxation_and_ground_state": ["The learned potential PET-MAD, first guess at the structure, which DFT may not use (6 atoms): 11 s on 4 vCPUs (AMD EPYC).", "r²SCAN single point, 5 runs (6 atoms): from 18 s (72 k-points, spin-polarised) to 29 s (700 k-points) on 4 vCPUs (Intel Xeon), summing to 1.8 min.", "r²SCAN relaxation (6 atoms, 280 k-points, 6 steps): 16 s on 4 vCPUs (AMD EPYC 9R45).", "r²SCAN single point with band energies (6 atoms, 320 k-points, bands at 310 k-points): 53 s on 4 vCPUs (Intel Xeon Platinum 8488C).", "r²SCAN single point with density of states (6 atoms, 192 k-points, 1,536-point k-mesh for the density of states): 13 s on 4 vCPUs (Intel Xeon 6975P-C).", "r²SCAN+SOC single point with density of states (6 atoms, 192 k-points, 1,536-point k-mesh for the density of states): 2.0 min on 16 vCPUs (AMD EPYC).", "Together these used 46 vCPU-minutes."]}}